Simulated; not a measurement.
{"formula": "V(NH3)3F3", "space_group": "P2_1/c", "property": "band gap", "method": {"name": "HSE06, without phonons or spin–orbit coupling", "program": "dft", "known_error": "In our tests on 44 magnetic insulators of 3d metals, HSE06 missed the measured gap, mostly an edge of absorption, by 0.7 eV on average, and was usually too wide."}, "notes": ["The least direct gap is taken within one spin.", "Excitations within a partly filled d shell can absorb light far below this gap.", "Coordinates of k are in the reciprocal axes of the conventional cell.", "The remaining notes are on the crystal's structure and ground state.", "r²SCAN+U+rVV10 can choose the wrong magnetic order, or give one to a crystal that really has none."], "caution": "The crystal's structure or ground state is in some doubt; see the notes after the results.", "structure": {"cell": {"a": 5.689, "b": 8.937, "c": 10.354, "beta": 89.26}, "sites": [["V", "4e", 0.2398, 0.2186, 0.2321], ["N", "4e", 0.0053, 0.6111, 0.1397], ["N", "4e", 0.2549, 0.0185, 0.1148], ["N", "4e", 0.4876, 0.173, 0.6056], ["H", "4e", 0.0017, 0.1554, 0.4512], ["H", "4e", 0.0192, -0.0016, 0.3682], ["H", "4e", 0.1112, 0.5472, 0.6329], ["H", "4e", 0.174, 0.6244, 0.1704], ["H", "4e", 0.2523, 0.0447, 0.0186], ["H", "4e", 0.3455, 0.7115, 0.8803], ["H", "4e", 0.4034, 0.5419, 0.6321], ["H", "4e", 0.4592, 0.18, 0.5086], ["H", "4e", 0.4912, 0.0613, 0.6272], ["F", "4e", 0.0136, 0.7195, 0.8733], ["F", "4e", 0.2288, 0.1079, 0.8395], ["F", "4e", 0.4958, 0.1401, 0.3264]], "relaxed_in": "r²SCAN+U+rVV10 (U = 1 eV on V)", "starting_structure": "a calculated one from the Materials Project"}, "values": {"band_gap_eV": 3.56, "gap_type": "indirect, but nearly direct", "valence_top_at": "zone-boundary point k = (0.5, 0, 0)", "conduction_bottom_at": "Γ", "least_direct_gap_eV": 3.58, "least_direct_gap_at": "zone-boundary point k = (0.5, 0, 0)", "sizes_of_the_largest_moments_within_atomic_spheres_μB": {"V": 1.5}}, "ground_state": {"method": "r²SCAN+U+rVV10", "program": "dft", "energy_above_hull_meV_per_atom": 0, "band_gap_eV": 1.86, "magnetic_order": "ferromagnetic", "kind_of_order_is_decided_in_this_method": false}, "notes_on_the_results": {"notes": ["Both edges belong to the majority spin.", "The remaining notes are on the crystal's structure and ground state.", "The magnetic order is undecided, since the lowest states are too close to rank with confidence.", "The gap depends on the order: in r²SCAN+U+rVV10 and on the same k-points, another state, with opposed spins and no net moment, has a gap that is 0.09 eV wider."]}, "run_times": {"this_property": ["HSE06 single point with band energies (64 atoms, 16 k-points, bands at 4 k-points, spin-polarised): 86 s on 16 vCPUs (AMD EPYC)."]}}